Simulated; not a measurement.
{"formula": "Ti4TaIn3", "space_group": "I4/mmm", "property": "optical response and colour of a metal", "method": {"name": "r²SCAN", "program": "dft", "known_error": "In our tests on 21 metals, its reflectance near 633 nm missed the measured one by 4 percentage points in the median, but by 19 to 28 in copper, TiN and AuAl₂, and in an earlier test by 38 in VN."}, "notes": ["The spectrum is that of independent particles, without local fields or spin–orbit coupling. The free electrons' damping isn't calculated, but taken as 0.1 eV. The transitions between bands are smeared by 0.1 eV, and their lifetimes, which would smooth peaks and dips, are left out.", "A reflectance is a flat surface's at normal incidence, and the colour is that of its mirror reflection in daylight. They and ε are means over polarisations. The film is free-standing and has that mean ε, and the sunlight is AM1.5G. The sphere is far smaller than the wavelength, and a value for a range is a mean over photon energy.", "The lowest plasmon is taken as the first energy at which ε₁ rises through zero with an ε₂ under 2, or under 5 if that zero is sharp. The strongest peak of energy loss can lie far higher. Over 8 eV ε₁ often grazes zero, so the plasmon can be many eV wide, and another zero could have counted. Its energy hasn't been tested against measurement."], "structure": {"cell": {"a": 4.613, "c": 13.836}, "sites": [["Ti", "8g", 0, 0.5, 0.1196], ["Ta", "2a", 0, 0, 0], ["In", "2b", 0, 0, 0.5], ["In", "4e", 0, 0, 0.2435]], "relaxed_in": "r²SCAN", "starting_structure": "a calculated one from the Alexandria database"}, "values": {"unscreened_plasma_energy_of_free_electrons_eV": 1.82, "least_unscreened_plasma_energy_over_polarisations_eV": 1.52, "polarisation_of_plasmon_and_onset": "across c", "lowest_plasmon_eV": 14.76, "interband_onset_eV": null, "reflectance_percent": {"450 nm": 48, "550 nm": 57, "633 nm": 59, "650 nm": 59}, "permittivity_at_633_nm": {"ε1": 0.67, "ε2": 27}, "interband_ε2": {"0.5 eV": 52, "0.75 eV": 40, "1 eV": 35, "1.25 eV": 36, "1.5 eV": 34, "2 eV": 27, "3 eV": 15, "5 eV": 9.7}, "colour_CIELAB": {"L*": 80, "a*": 1, "b*": 8, "C*": 8}, "sunlight_absorbed_by_an_opaque_piece_percent": 43, "daylight_through_a_10_nm_film_percent": 21, "width_of_hyperbolic_range_eV": 0.0, "absorption_of_a_small_sphere_in_water_um2_per_um3": {"400 to 700 nm": 14, "700 to 1350 nm": 3.7}, "mean_interband_ε2_from_800_to_2500_nm": 39}, "ground_state": {"method": "r²SCAN", "program": "dft", "energy_above_hull_meV_per_atom": 17, "magnetic_order": "none"}, "notes_on_the_results": {"notes": ["The free electrons' plasma energy is 1.82 eV (1.9 across c and 1.5 along c). The plasmon is given for light polarised across c, where the crystal conducts best. That polarisation's ε₁ first rises through zero at 0.20 eV, but with an ε₂ of 86 that is too damped to count as a plasmon. The lowest zero that is sharp, or has little loss, is the plasmon at 14.76 eV.", "Up to 8 eV, the mean ε₂ of the transitions between bands has a local peak of 9.3 at 6.6 eV. For light polarised across c, the ε₂ of the transitions between bands is already over 1 at 0.3 eV, the lowest energy that is looked at, so no onset is given. A clear window, in which it stays under 1 just above the plasmon, is looked for only where the plasmon lies under 5 eV.", "At 633 nm, by axis, ε is −3.0 + 26i across c and 8.1 + 31i along c. Depending on the polarisation, it reflects 60% across c and 57% along c, a contrast of 3 points.", "The absorption of a small sphere of it in water has no strong, clear peak between 0.5 and 5 eV, but rises to 50 μm² per μm³ by 5 eV. The sphere's plasmon needs ε₁ near −3.5 and a small ε₂.", "From 4.24 eV to 5.25 eV, ε₁ is negative for one polarisation and positive for another, and that is the widest of several such stretches. But to count as hyperbolic it has to be larger in size than ε₂ in both, and no such range is 0.05 eV wide. Within that stretch it comes nearest at 4.64 eV, where ε is 1.2 + 9.8i across c and −2.8 + 12i along c."]}, "run_times": {"this_property": ["r²SCAN single point with independent-particle optics (8 atoms, 400 k-points, 200-point k-mesh for the optics, 120 bands, k·p interpolation between the k-points): 54 s on 4 vCPUs (AMD EPYC)."]}}